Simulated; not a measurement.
{"formula": "MgMoO4·H2O", "space_group": "P-1", "property": "phonon spectrum", "method": {"name": "harmonic phonons by finite displacements in r²SCAN", "program": "The DFT code for the forces and phonopy 4.13 for the interpolation, with our own scripts for the force constants and sums", "known_error": "In our tests of r²SCAN on insulators without moments, the highest optical frequency at Γ, without any longitudinal shift, was typically 1.3% from the measured one (91 crystals) and the entropy at 298 K 1.2% (62), with nine in ten within about 6 and 4%, but one soft polar mode was 30% too low."}, "notes": ["The force constants are from frozen waves at 8 distinct wavevectors, on a superlattice that is at least 11 Å across.", "The LO–TO splitting is from Born charges and ε∞ found by perturbation theory with r²SCAN.", "The optical frequencies at Γ are without the shift of the longitudinal modes.", "The sums over the modes are given whether or not the crystal survives to each temperature, and leave out anharmonicity and thermal expansion.", "An instability between the calculated wavevectors could be missed, as could a weak one to a uniform strain.", "The Debye temperature is that of a Debye spectrum with the same mean frequency, and can lie far from the usual one, which rests on the sound waves.", "The dispersion's lines are in the reciprocal axes of the conventional cell, and run from Γ up to the wave that doubles the primitive cell. A point with * is interpolated, which is least sure for the lowest branches, and can make a real mode imaginary. At ζ = 0 the longitudinal modes have their shift for that direction.", "Wavevectors q are in the reciprocal axes of the conventional cell.", "The remaining notes are on the crystal's structure and ground state.", "In a wide-gap oxide of Ti, V, Nb, Ta, Mo or W, the gap in r²SCAN is typically 0 to 15% below the measured edge of absorption, by our tests."], "values": {"has_imaginary_modes": false, "highest_frequency_cm-1": 3670, "optical_frequencies_at_gamma_cm-1": [85, 98, 109, 121, 125, 140, 154, 158, 175, 182, 190, 231, 233, 240, 271, 283, 294, 300, 308, 318, 323, 323, 332, 344, 350, 362, 368, 384, 394, 403, 410, 429, 447, 495, 593, 649, 668, 812, 827, 836, 847, 898, 912, 971, 973, 1642, 1644, 3586, 3588, 3651, 3652], "highest_longitudinal_frequency_at_gamma_cm-1": 3670, "frequencies_at_zone_boundary_cm-1": {"q = (0, 0, 1/2)": [53, 60, 64, 75, 91, 116, 120, 141, 143, 153, 167, 187, 189, 195, 222, 235, 236, 264, 267, 287, 299, 312, 318, 323, 337, 340, 349, 356, 364, 365, 388, 400, 404, 417, 447, 481, 524, 596, 651, 669, 823, 828, 836, 846, 898, 934, 972, 1019, 1641, 1644, 3585, 3589, 3651, 3652], "q = (1/2, 0, 0)": [62, 72, 86, 95, 102, 110, 136, 143, 149, 170, 173, 191, 197, 197, 220, 228, 231, 246, 277, 283, 304, 310, 310, 316, 322, 327, 331, 349, 357, 361, 398, 409, 417, 435, 445, 448, 497, 600, 679, 682, 800, 828, 854, 892, 909, 918, 974, 976, 1645, 1646, 3587, 3594, 3652, 3652], "q = (1/2, 0, 1/2)": [72, 83, 88, 100, 122, 129, 139, 143, 146, 157, 178, 182, 190, 211, 214, 229, 235, 253, 260, 286, 297, 300, 307, 317, 325, 325, 340, 347, 361, 384, 398, 409, 419, 420, 458, 479, 488, 603, 678, 682, 788, 829, 850, 865, 901, 931, 983, 985, 1644, 1646, 3587, 3592, 3652, 3652], "q = (1/2, 1/2, 0)": [74, 74, 78, 98, 103, 110, 130, 146, 155, 158, 186, 197, 204, 213, 218, 220, 226, 232, 278, 282, 294, 300, 304, 316, 323, 338, 345, 347, 358, 360, 382, 393, 407, 433, 441, 448, 501, 602, 660, 670, 802, 841, 866, 879, 896, 935, 970, 971, 1655, 1664, 3587, 3587, 3655, 3659], "q = (1/2, 1/2, 1/2)": [76, 84, 100, 102, 112, 131, 138, 140, 146, 157, 181, 187, 204, 210, 219, 224, 234, 245, 271, 289, 292, 299, 302, 309, 316, 329, 346, 354, 360, 368, 391, 394, 413, 430, 460, 464, 484, 608, 659, 668, 802, 835, 859, 878, 903, 919, 971, 988, 1655, 1662, 3584, 3589, 3656, 3658], "q = (0, 1/2, 0)": [76, 78, 83, 93, 106, 124, 133, 137, 144, 166, 170, 186, 188, 219, 221, 229, 251, 252, 281, 283, 293, 297, 302, 316, 318, 331, 341, 347, 353, 383, 397, 401, 406, 419, 436, 460, 501, 600, 684, 684, 824, 830, 840, 866, 880, 956, 975, 977, 1645, 1653, 3586, 3589, 3656, 3668], "q = (0, 1/2, 1/2)": [78, 85, 87, 90, 101, 109, 140, 151, 162, 166, 169, 192, 193, 214, 220, 232, 244, 261, 272, 285, 286, 292, 310, 316, 327, 327, 341, 350, 368, 391, 396, 403, 406, 422, 458, 463, 481, 607, 678, 692, 790, 828, 838, 873, 909, 928, 983, 987, 1645, 1652, 3584, 3590, 3658, 3661]}, "dispersion_cm-1": {"(ζ, 0, 0)": {"ζ = 0": [0, 0, 0, 85, 98, 109, 121, 125, 140, 154, 160, 175, 182, 191, 231, 233, 252, 271, 285, 294, 300, 317, 320, 323, 328, 332, 344, 350, 366, 368, 384, 394, 410, 419, 447, 463, 502, 593, 668, 674, 812, 827, 847, 898, 902, 922, 973, 977, 1642, 1646, 3586, 3595, 3651, 3652], "ζ = 1/4*": [37, 47, 78, 89, 99, 115, 121, 135, 146, 157, 169, 173, 188, 194, 230, 234, 241, 261, 278, 292, 302, 307, 315, 320, 329, 333, 337, 352, 358, 365, 393, 397, 415, 431, 441, 458, 499, 597, 672, 680, 806, 829, 849, 895, 905, 921, 973, 977, 1643, 1647, 3587, 3595, 3652, 3652], "ζ = 1/2": [62, 72, 86, 95, 102, 110, 136, 143, 149, 170, 173, 191, 197, 197, 220, 228, 231, 246, 277, 283, 304, 310, 310, 316, 322, 327, 331, 349, 357, 361, 398, 409, 417, 435, 445, 448, 497, 600, 679, 682, 800, 828, 854, 892, 909, 918, 974, 976, 1645, 1646, 3587, 3594, 3652, 3652]}, "(0, ζ, 0)": {"ζ = 0": [0, 0, 0, 85, 98, 109, 121, 125, 140, 154, 160, 175, 182, 194, 233, 238, 243, 271, 283, 294, 300, 309, 319, 323, 330, 332, 344, 350, 368, 375, 384, 394, 403, 410, 447, 452, 502, 593, 668, 696, 827, 835, 844, 847, 898, 951, 973, 978, 1642, 1656, 3586, 3589, 3652, 3670], "ζ = 1/4*": [45, 52, 84, 88, 102, 115, 122, 126, 155, 156, 166, 170, 190, 196, 230, 235, 246, 268, 280, 287, 296, 305, 312, 321, 324, 332, 340, 349, 359, 377, 389, 399, 405, 421, 435, 458, 501, 597, 673, 693, 830, 835, 835, 854, 892, 954, 973, 978, 1643, 1655, 3586, 3589, 3654, 3669], "ζ = 1/2": [76, 78, 83, 93, 106, 124, 133, 137, 144, 166, 170, 186, 188, 219, 221, 229, 251, 252, 281, 283, 293, 297, 302, 316, 318, 331, 341, 347, 353, 383, 397, 401, 406, 419, 436, 460, 501, 600, 684, 684, 824, 830, 840, 866, 880, 956, 975, 977, 1645, 1653, 3586, 3589, 3656, 3668]}, "(0, 0, ζ)": {"ζ = 0": [0, 0, 0, 85, 98, 109, 121, 125, 140, 154, 159, 175, 184, 190, 232, 233, 243, 271, 283, 294, 304, 308, 323, 323, 332, 341, 344, 350, 368, 372, 384, 394, 403, 410, 447, 494, 525, 593, 653, 668, 824, 827, 836, 847, 898, 930, 973, 1020, 1642, 1644, 3586, 3588, 3651, 3652], "ζ = 1/4*": [30, 34, 64, 84, 95, 101, 124, 128, 147, 153, 167, 172, 189, 193, 227, 235, 241, 266, 279, 291, 298, 309, 313, 327, 338, 343, 347, 351, 363, 371, 386, 396, 404, 412, 448, 488, 524, 595, 652, 669, 824, 828, 836, 847, 898, 932, 972, 1020, 1642, 1644, 3586, 3589, 3651, 3652], "ζ = 1/2": [53, 60, 64, 75, 91, 116, 120, 141, 143, 153, 167, 187, 189, 195, 222, 235, 236, 264, 267, 287, 299, 312, 318, 323, 337, 340, 349, 356, 364, 365, 388, 400, 404, 417, 447, 481, 524, 596, 651, 669, 823, 828, 836, 846, 898, 934, 972, 1019, 1641, 1644, 3585, 3589, 3651, 3652]}}, "density_of_states": {"bin_width_cm-1": 200, "percent_of_modes": [24, 34, 11, 5, 14, 0, 0, 0, 4, 0, 0, 0, 0, 0, 0, 0, 0, 4, 4]}, "mean_frequency_cm-1": 678, "mean_frequency_by_element_cm-1": {"Mg": 310, "Mo": 299, "O": 434, "H": 1660}, "debye_temperature_of_the_mean_frequency_K": 1300, "widest_gap_cm-1": 1920, "branch_groups": [{"branches": 37, "range_cm-1": [0, 532], "kinetic_energy_percent": {"O": 61, "Mg": 16, "Mo": 13}}, {"branches": 1, "range_cm-1": [593, 608], "kinetic_energy_percent": {"H": 90}}, {"branches": 2, "range_cm-1": [649, 712], "kinetic_energy_percent": {"H": 88}}, {"branches": 6, "range_cm-1": [787, 956], "kinetic_energy_percent": {"O": 82, "Mo": 16}}, {"branches": 2, "range_cm-1": [969, 1020], "kinetic_energy_percent": {"O": 92}}, {"branches": 2, "range_cm-1": [1641, 1664], "kinetic_energy_percent": {"H": 93}}, {"branches": 2, "range_cm-1": [3584, 3595], "kinetic_energy_percent": {"H": 96}}, {"branches": 2, "range_cm-1": [3651, 3670], "kinetic_energy_percent": {"H": 93}}], "zero_point_energy_meV_per_atom": 126.0, "vibrational_free_energy_meV_per_atom": {"50 K": 126, "100 K": 124, "200 K": 116, "298 K": 102, "600 K": 26, "1000 K": -123}, "vibrational_entropy_J_per_K_mol_atoms": {"50 K": 1.2, "100 K": 4.3, "200 K": 11.3, "298 K": 17.2, "600 K": 30.1, "1000 K": 41.1}, "isochoric_heat_capacity_J_per_K_mol_atoms": {"50 K": 2.6, "100 K": 7.0, "200 K": 13.1, "298 K": 16.3, "600 K": 20.4, "1000 K": 22.2}, "isochoric_specific_heat_at_298_K_J_per_g_K": 0.727, "mean_on_site_force_constant_N_per_m": {"Mg": 154, "Mo": 995, "O": 337, "H": 279}, "rms_displacement_along_one_axis_at_298_K_Å": {"Mg": 0.088, "Mo": 0.08, "O": 0.117, "H": 0.201}, "rms_displacement_along_one_axis_at_0_K_Å": {"Mg": 0.052, "Mo": 0.035, "O": 0.066, "H": 0.156}, "rms_displacement_by_axis_at_298_K_Å": {"Mg": {"a": 0.089, "b": 0.089, "c": 0.087}, "Mo": {"a": 0.082, "b": 0.077, "c": 0.079}, "O": {"a": 0.115, "b": 0.109, "c": 0.127}, "H": {"a": 0.158, "b": 0.161, "c": 0.264}}}, "structure": {"cell": {"a": 5.656, "b": 5.832, "c": 6.889, "alpha": 100.8, "beta": 95.12, "gamma": 106.34}, "sites": [["Mg", "2i", 0.1405, 0.2092, 0.1937], ["Mo", "2i", 0.2449, 0.3787, 0.7489], ["O", "2i", 0.1202, 0.1386, 0.8758], ["O", "2i", 0.1428, 0.2687, 0.4944], ["O", "2i", 0.1425, 0.6342, 0.8303], ["O", "2i", 0.4085, 0.0295, 0.2173], ["O", "2i", 0.4243, 0.5292, 0.2066], ["H", "2i", 0.3691, 0.8525, 0.1895], ["H", "2i", 0.424, 0.9057, 0.8126]], "relaxed_in": "r²SCAN", "starting_structure": "a measured one from the Crystallography Open Database"}, "ground_state": {"method": "r²SCAN", "program": "dft", "energy_above_hull_meV_per_atom": 0, "magnetic_order": "none"}, "notes_on_the_results": {"notes": ["The zone's boundary is listed only where a wave doubles the cell. The softest mode there has 44% of its kinetic energy on Mo, 43% on O and 12% on Mg."]}, "run_times": {"this_property": ["r²SCAN single point, 55 runs (18 atoms, 4×4×4 k-mesh): 17 to 26 s each on 4 vCPUs (AMD EPYC), summing to 21 min.", "r²SCAN single point, 189 runs (36 atoms, 32 k-points): 8 to 18 s each on 16 vCPUs (AMD EPYC), summing to 39 min.", "r²SCAN DFPT permittivity and Born charges with their ground state (18 atoms, 48 k-points, further k-points of its own for the field's response): 13 s on 16 vCPUs (AMD EPYC).", "phonopy, phonon spectrum and thermal properties from given force constants (18 atoms): 9 s on 4 vCPUs (AMD EPYC).", "phonopy, phonon density of states from given force constants (18 atoms): 4 s on 4 vCPUs (AMD EPYC).", "phonopy, phonon dispersion from given force constants (18 atoms): 2 s on 4 vCPUs (AMD EPYC).", "Together these used 12 vCPU-hours."]}}